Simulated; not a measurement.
{"formula": "Nb2SeSBr2", "space_group": "Imm2", "property": "Bader charges", "method": {"name": "r²SCAN, with Bader's analysis of the density", "program": "our DFT code", "known_error": "In our tests on over 100 crystals, our DFT code's and VASP's mean charges of an element differed by 0.01 e in the median, and by about 0.3 e at most, in perchlorates, where our DFT code's match a calculation with all the electrons."}, "notes": ["Sites are numbered by element in the order of the structure's list, and are given only where an element's atoms differ by 0.05 e or more.", "A Bader charge is not an oxidation state: in a salt it's usually smaller, and in an alloy it also counts how the atoms share the space.", "Our own script averages the atoms' charges, and gives any maximum of the density on a bond between two like atoms of a non-metal or metalloid to those atoms."], "caution": "The crystal's structure or ground state is in some doubt; see the notes after the results.", "values": {"mean_charges_e": {"Nb": 1.45, "Se": -0.76, "S": -0.92, "Br": -0.61}, "charges_of_unlike_sites_e": {"Nb1": 1.39, "Nb2": 1.52}, "mean_basin_volumes_Å3": {"Nb": 14.2, "Se": 27.8, "S": 24.9, "Br": 30.0}}, "structure": {"cell": {"a": 7.215, "b": 7.599, "c": 10.288}, "sites": [["Nb", "4c", 0.1895, 0, 0], ["Nb", "4d", 0, 0.2182, 0.1929], ["Se", "4c", 0.2533, 0, 0.2435], ["S", "4d", 0, 0.2604, 0.9648], ["Br", "4c", 0.2522, 0, 0.7219], ["Br", "4d", 0, 0.2712, 0.4693]], "relaxed_in": "r²SCAN", "starting_structure": "a calculated one, made by putting other elements into a structure from the Materials Project or the Crystallography Open Database and relaxing it with the learned potential PET-OMat"}, "ground_state": {"method": "r²SCAN", "program": "our DFT code", "energy_above_hull_meV_per_atom": 13, "magnetic_order": "none", "kind_of_order_is_decided_in_this_method": false}, "notes_on_the_results": {"notes": ["The remaining notes are on the crystal's structure and ground state.", "A rougher run with a net moment of 2 μB held in the primitive cell lay 15.0 meV per atom lower, so a state with moments probably lies lower.", "In r²SCAN, a gap as narrow as this crystal's is often half the real one, or less."]}, "run_times": {"this_property": ["Our DFT code, r²SCAN single point with Bader charges (12 atoms, 144 k-points): 53 s on 4 vCPUs (Intel Xeon)."]}}